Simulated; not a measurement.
{"formula": "Sr3W2O9", "space_group": "C2/c", "property": "phonon spectrum", "method": {"name": "harmonic phonons by finite displacements in r²SCAN", "program": "The DFT code for the forces and phonopy 4.13 for the interpolation, with our own scripts for the force constants and sums", "known_error": "In our tests of r²SCAN on insulators without moments, the highest optical frequency at Γ, without any longitudinal shift, was typically 1.3% from the measured one (91 crystals) and the entropy at 298 K 1.2% (62), with nine in ten within about 6 and 4%, but one soft polar mode was 30% too low."}, "notes": ["The force constants are from frozen waves at 6 distinct wavevectors, on a superlattice that is at least 11 Å across.", "The LO–TO splitting is from Born charges and ε∞ found by perturbation theory with r²SCAN.", "The optical frequencies at Γ are without the shift of the longitudinal modes.", "The sums over the modes are given whether or not the crystal survives to each temperature, and leave out anharmonicity and thermal expansion.", "An instability between the calculated wavevectors could be missed, as could a weak one to a uniform strain.", "The Debye temperature is that of a Debye spectrum with the same mean frequency, and can lie far from the usual one, which rests on the sound waves.", "The dispersion's lines are in the reciprocal axes of the conventional cell, and run from Γ up to the wave that doubles the primitive cell. A point with * is interpolated, which is least sure for the lowest branches, and can make a real mode imaginary. At ζ = 0 the longitudinal modes have their shift for that direction.", "Wavevectors q are in the reciprocal axes of the conventional cell.", "The values leave out spin–orbit coupling.", "The remaining notes are on the crystal's structure and ground state.", "The measured crystal that matches it was made under high pressure, and may be only metastable at normal pressure.", "In a wide-gap oxide of Ti, V, Nb, Ta, Mo or W, the gap in r²SCAN is typically 0 to 15% below the measured edge of absorption, by our tests."], "values": {"has_imaginary_modes": false, "highest_frequency_cm-1": 897, "optical_frequencies_at_gamma_cm-1": [30, 50, 54, 81, 83, 84, 93, 94, 101, 107, 112, 114, 120, 126, 126, 128, 128, 131, 142, 143, 144, 144, 148, 148, 152, 156, 156, 162, 167, 168, 168, 176, 183, 185, 191, 198, 217, 218, 229, 264, 275, 281, 287, 293, 295, 306, 308, 308, 319, 323, 377, 378, 388, 394, 408, 425, 429, 435, 438, 454, 454, 458, 458, 575, 575, 585, 587, 642, 702, 706, 714, 716, 726, 727, 739, 741, 770, 877, 883, 888, 895], "highest_longitudinal_frequency_at_gamma_cm-1": 897, "frequencies_at_zone_boundary_cm-1": {"q = (0, 0, 1/2)": [27, 27, 33, 33, 61, 61, 64, 64, 85, 85, 104, 104, 112, 112, 116, 116, 118, 118, 136, 136, 141, 141, 149, 149, 150, 150, 155, 155, 158, 158, 160, 160, 168, 168, 178, 178, 190, 190, 212, 212, 222, 222, 270, 270, 275, 275, 305, 305, 307, 307, 315, 315, 382, 382, 384, 384, 407, 407, 428, 428, 438, 438, 456, 456, 456, 456, 575, 575, 586, 586, 704, 704, 715, 715, 726, 726, 738, 738, 772, 772, 880, 880, 896, 896], "q = (1/2, 1/2, 1/2)": [45, 64, 68, 73, 83, 84, 88, 90, 90, 94, 95, 96, 100, 100, 107, 114, 115, 125, 127, 129, 133, 142, 145, 146, 153, 156, 156, 162, 169, 178, 182, 184, 201, 204, 216, 227, 231, 236, 247, 252, 253, 259, 268, 275, 292, 303, 313, 315, 325, 328, 350, 358, 360, 364, 380, 394, 402, 409, 414, 421, 424, 429, 435, 436, 471, 479, 569, 569, 582, 594, 597, 629, 706, 719, 727, 738, 771, 787, 809, 832, 870, 871, 876, 877], "q = (1/2, 1/2, 0)": [50, 62, 66, 75, 81, 84, 89, 91, 94, 95, 96, 97, 98, 99, 111, 112, 114, 120, 126, 130, 135, 139, 147, 150, 152, 155, 158, 160, 168, 176, 181, 184, 203, 204, 216, 222, 232, 236, 243, 250, 259, 265, 265, 271, 298, 303, 312, 315, 316, 331, 355, 356, 359, 364, 385, 389, 401, 411, 417, 422, 423, 426, 433, 435, 476, 476, 569, 570, 585, 586, 614, 620, 706, 719, 727, 738, 772, 785, 811, 831, 868, 873, 876, 876], "q = (1, 0, 0)": [58, 63, 64, 70, 78, 83, 84, 89, 94, 96, 98, 99, 100, 106, 108, 118, 120, 124, 132, 134, 138, 140, 140, 153, 154, 157, 159, 165, 170, 171, 183, 189, 203, 204, 209, 231, 232, 237, 238, 244, 248, 252, 262, 272, 294, 310, 315, 316, 320, 340, 353, 356, 361, 364, 394, 395, 403, 406, 411, 416, 418, 429, 435, 444, 474, 479, 567, 576, 580, 583, 603, 633, 716, 717, 737, 738, 775, 785, 809, 826, 870, 872, 872, 874], "q = (1, 0, 1/2)": [62, 62, 70, 70, 77, 77, 89, 89, 91, 91, 98, 98, 107, 107, 113, 113, 125, 125, 128, 128, 135, 135, 151, 151, 158, 158, 163, 163, 167, 167, 187, 187, 204, 204, 217, 217, 230, 230, 250, 250, 252, 252, 262, 262, 306, 306, 309, 309, 331, 331, 356, 356, 362, 362, 394, 394, 405, 405, 412, 412, 424, 424, 438, 438, 476, 476, 572, 572, 579, 579, 622, 622, 717, 717, 737, 737, 779, 779, 819, 819, 871, 871, 873, 873]}, "dispersion_cm-1": {"(ζ, 0, 0)": {"ζ = 0": [0, 0, 0, 30, 50, 66, 81, 84, 84, 93, 94, 101, 107, 112, 114, 120, 126, 128, 128, 128, 135, 142, 143, 144, 148, 148, 152, 156, 156, 161, 162, 167, 168, 173, 176, 185, 191, 198, 217, 218, 229, 263, 264, 275, 287, 293, 295, 303, 306, 308, 319, 323, 377, 378, 388, 388, 408, 417, 425, 430, 435, 438, 454, 454, 458, 460, 575, 585, 587, 609, 645, 702, 706, 716, 726, 727, 737, 739, 770, 821, 877, 883, 889, 895], "ζ = 1/2*": [44, 48, 58, 61, 65, 79, 83, 84, 96, 97, 100, 108, 112, 113, 116, 119, 122, 124, 129, 131, 136, 136, 139, 139, 144, 145, 151, 159, 163, 170, 173, 180, 184, 192, 194, 201, 218, 222, 223, 244, 247, 259, 260, 273, 285, 300, 300, 317, 319, 326, 343, 344, 361, 369, 375, 380, 416, 417, 420, 421, 430, 435, 447, 448, 466, 471, 577, 581, 583, 596, 618, 657, 714, 715, 735, 737, 749, 749, 805, 826, 873, 875, 884, 887], "ζ = 1": [58, 63, 64, 70, 78, 83, 84, 89, 94, 96, 98, 99, 100, 106, 108, 118, 120, 124, 132, 134, 138, 140, 140, 153, 154, 157, 159, 165, 170, 171, 183, 189, 203, 204, 209, 231, 232, 237, 238, 244, 248, 252, 262, 272, 294, 310, 315, 316, 320, 340, 353, 356, 361, 364, 394, 395, 403, 406, 411, 416, 418, 429, 435, 444, 474, 479, 567, 576, 580, 583, 603, 633, 716, 717, 737, 738, 775, 785, 809, 826, 870, 872, 872, 874]}, "(0, ζ, 0)": {"ζ = 0": [0, 0, 0, 30, 50, 54, 83, 84, 84, 93, 101, 107, 110, 112, 114, 120, 126, 126, 128, 128, 131, 143, 143, 143, 144, 148, 152, 156, 156, 159, 162, 168, 168, 176, 183, 185, 191, 198, 208, 218, 229, 264, 273, 275, 281, 293, 295, 297, 308, 308, 315, 323, 377, 378, 388, 394, 407, 408, 426, 429, 435, 438, 454, 454, 458, 459, 575, 575, 585, 620, 642, 702, 706, 714, 721, 726, 727, 741, 770, 830, 877, 885, 888, 895], "ζ = 1/2*": [51, 64, 66, 74, 80, 85, 89, 91, 93, 97, 97, 101, 101, 105, 113, 116, 119, 120, 123, 125, 137, 137, 144, 154, 155, 157, 162, 174, 177, 178, 179, 183, 192, 209, 213, 217, 239, 241, 244, 250, 265, 266, 268, 269, 294, 299, 302, 312, 335, 342, 355, 355, 361, 363, 367, 371, 396, 401, 412, 420, 423, 425, 446, 451, 470, 476, 566, 568, 588, 595, 602, 621, 715, 716, 724, 725, 779, 792, 814, 826, 868, 873, 874, 878], "ζ = 1": [58, 63, 64, 70, 78, 83, 84, 89, 94, 96, 98, 99, 100, 106, 108, 118, 120, 124, 132, 134, 138, 140, 140, 153, 154, 157, 159, 165, 170, 171, 183, 189, 203, 204, 209, 231, 232, 237, 238, 244, 248, 252, 262, 272, 294, 310, 315, 316, 320, 340, 353, 356, 361, 364, 394, 395, 403, 406, 411, 416, 418, 429, 435, 444, 474, 479, 567, 576, 580, 583, 603, 633, 716, 717, 737, 738, 775, 785, 809, 826, 870, 872, 872, 874]}, "(0, 0, ζ)": {"ζ = 0": [0, 0, 0, 30, 50, 58, 81, 83, 84, 93, 94, 101, 107, 114, 115, 120, 126, 128, 128, 131, 142, 142, 143, 144, 148, 148, 152, 156, 156, 162, 162, 167, 168, 170, 176, 185, 187, 191, 198, 217, 218, 229, 264, 275, 287, 288, 293, 295, 306, 308, 310, 319, 377, 378, 388, 388, 406, 408, 425, 432, 435, 438, 454, 454, 458, 458, 575, 575, 585, 587, 702, 706, 713, 716, 726, 727, 738, 739, 770, 774, 877, 883, 895, 897], "ζ = 1/4*": [16, 17, 30, 32, 45, 59, 71, 83, 86, 89, 97, 101, 109, 112, 116, 118, 121, 123, 132, 135, 140, 143, 145, 146, 149, 151, 153, 156, 156, 160, 162, 163, 168, 169, 176, 181, 189, 191, 203, 217, 219, 227, 265, 274, 279, 281, 300, 301, 306, 307, 312, 318, 378, 379, 387, 387, 406, 408, 426, 430, 436, 438, 455, 455, 458, 458, 575, 575, 586, 586, 703, 705, 714, 716, 726, 727, 738, 739, 771, 773, 878, 882, 895, 897], "ζ = 1/2": [27, 27, 33, 33, 61, 61, 64, 64, 85, 85, 104, 104, 112, 112, 116, 116, 118, 118, 136, 136, 141, 141, 149, 149, 150, 150, 155, 155, 158, 158, 160, 160, 168, 168, 178, 178, 190, 190, 212, 212, 222, 222, 270, 270, 275, 275, 305, 305, 307, 307, 315, 315, 382, 382, 384, 384, 407, 407, 428, 428, 438, 438, 456, 456, 456, 456, 575, 575, 586, 586, 704, 704, 715, 715, 726, 726, 738, 738, 772, 772, 880, 880, 896, 896]}}, "density_of_states": {"bin_width_cm-1": 50, "percent_of_modes": [1, 11, 17, 11, 7, 7, 6, 6, 9, 3, 0, 5, 2, 0, 5, 2, 2, 5]}, "mean_frequency_cm-1": 334, "mean_frequency_by_element_cm-1": {"Sr": 126, "W": 196, "O": 434}, "debye_temperature_of_the_mean_frequency_K": 641, "widest_gap_cm-1": 87, "branch_groups": [{"branches": 66, "range_cm-1": [0, 479], "kinetic_energy_percent": {"O": 56, "Sr": 27, "W": 17}}, {"branches": 14, "range_cm-1": [566, 832], "kinetic_energy_percent": {"O": 94}}, {"branches": 4, "range_cm-1": [867, 897], "kinetic_energy_percent": {"O": 98}}], "zero_point_energy_meV_per_atom": 62.2, "vibrational_free_energy_meV_per_atom": {"50 K": 62, "100 K": 59, "200 K": 47, "298 K": 27, "600 K": -71, "1000 K": -257}, "vibrational_entropy_J_per_K_mol_atoms": {"50 K": 2.1, "100 K": 7.0, "200 K": 16.1, "298 K": 23.2, "600 K": 38.3, "1000 K": 50.5}, "isochoric_heat_capacity_J_per_K_mol_atoms": {"50 K": 4.4, "100 K": 9.9, "200 K": 16.2, "298 K": 19.5, "600 K": 23.1, "1000 K": 24.2}, "isochoric_specific_heat_at_298_K_J_per_g_K": 0.353, "mean_on_site_force_constant_N_per_m": {"Sr": 99, "W": 731, "O": 228}, "rms_displacement_along_one_axis_at_298_K_Å": {"Sr": 0.093, "W": 0.063, "O": 0.1}, "rms_displacement_along_one_axis_at_0_K_Å": {"Sr": 0.042, "W": 0.027, "O": 0.06}, "rms_displacement_by_axis_at_298_K_Å": {"Sr": {"a": 0.091, "b": 0.091, "c": 0.099}, "W": {"a": 0.063, "b": 0.065, "c": 0.06}, "O": {"a": 0.103, "b": 0.099, "c": 0.099}}}, "structure": {"cell": {"a": 9.666, "b": 5.585, "c": 13.778, "beta": 103.15}, "sites": [["Sr", "4e", 0, 0.2405, 0.25], ["Sr", "8f", 0.1036, 0.2517, 0.5629], ["W", "8f", 0.1988, 0.259, 0.844], ["O", "4e", 0, 0.7472, 0.25], ["O", "8f", 0.1163, 0.2061, 0.0906], ["O", "8f", 0.1202, 0.4829, 0.9124], ["O", "8f", 0.158, 0.0075, 0.4061], ["O", "8f", 0.2441, 0.4295, 0.2614]], "relaxed_in": "r²SCAN", "starting_structure": "a measured one from the Crystallography Open Database"}, "ground_state": {"method": "r²SCAN", "program": "dft", "energy_above_hull_meV_per_atom": 17, "magnetic_order": "none"}, "notes_on_the_results": {"notes": ["The zone's boundary is listed only where a wave doubles the cell. The softest mode there has 43% of its kinetic energy on W, 32% on O and 25% on Sr, and moves the atoms mostly along a. O moves furthest."]}, "run_times": {"this_property": ["r²SCAN single point, 193 runs: from 11 s (28 atoms, 64 k-points) to 45 s (56 atoms, 32 k-points) on 16 vCPUs (AMD EPYC), summing to 95 min.", "r²SCAN DFPT permittivity and Born charges with their ground state (28 atoms, 30 k-points, further k-points of its own for the field's response): 34 s on 16 vCPUs (AMD EPYC).", "phonopy, phonon spectrum and thermal properties from given force constants (28 atoms): 24 s on 4 vCPUs (Intel Xeon).", "phonopy, phonon density of states from given force constants (28 atoms): 5 s on 4 vCPUs (AMD EPYC).", "phonopy, phonon dispersion from given force constants (28 atoms): 2 s on 4 vCPUs (AMD EPYC).", "Together these used 25 vCPU-hours."]}}